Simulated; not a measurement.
{"formula": "Ca2BN2H", "space_group": "Pnma", "property": "phonon spectrum", "method": {"name": "harmonic phonons by finite displacements in r²SCAN", "program": "The DFT code for the forces and phonopy 4.13 for the interpolation, with our own scripts for the force constants and sums", "known_error": "In our tests of r²SCAN on insulators without moments, the highest optical frequency at Γ, without any longitudinal shift, was typically 1.3% from the measured one (91 crystals) and the entropy at 298 K 1.2% (62), with nine in ten within about 6 and 4%, but one soft polar mode was 30% too low."}, "notes": ["The force constants are from frozen waves at 8 distinct wavevectors, on a superlattice that is at least 7 Å across.", "The LO–TO splitting is from Born charges and ε∞ found by perturbation theory with r²SCAN.", "On a superlattice under 10 Å across the displacements may be off by 5% or more, since it has few of the long waves on which they rest.", "The sums over the modes are given whether or not the crystal survives to each temperature, and leave out anharmonicity and thermal expansion.", "An instability between the calculated wavevectors could be missed, as could a weak one to a uniform strain.", "The Debye temperature is that of a Debye spectrum with the same mean frequency, and can lie far from the usual one, which rests on the sound waves.", "The dispersion's lines are in the reciprocal axes of the conventional cell, and run from Γ up to the wave that doubles the primitive cell. A point with * is interpolated, which is least sure for the lowest branches, and can make a real mode imaginary. At ζ = 0 the longitudinal modes have their shift for that direction. On a superlattice under 10 Å across, a low mode with * can be off by half or more, as one was in our test of HfVGe.", "Wavevectors q are in the reciprocal axes of the conventional cell.", "The remaining notes are on the crystal's structure and ground state.", "The gap in r²SCAN is typically 20 to 30% too narrow, by our tests."], "values": {"has_imaginary_modes": false, "highest_frequency_cm-1": 1818, "optical_frequencies_at_gamma_cm-1": [50, 92, 108, 110, 116, 130, 130, 139, 148, 152, 158, 159, 165, 171, 182, 199, 217, 224, 230, 235, 235, 237, 238, 244, 260, 261, 272, 274, 289, 302, 304, 305, 306, 307, 313, 324, 340, 353, 357, 372, 391, 603, 604, 605, 605, 609, 613, 613, 630, 751, 783, 787, 789, 867, 873, 877, 878, 893, 902, 940, 985, 1086, 1088, 1089, 1089, 1739, 1752, 1769, 1818], "frequencies_at_zone_boundary_cm-1": {"q = (0, 0, 1/2)": [33, 33, 65, 65, 103, 103, 111, 111, 120, 120, 144, 144, 154, 154, 155, 155, 180, 180, 197, 197, 232, 232, 236, 236, 244, 244, 260, 260, 274, 274, 289, 289, 303, 303, 306, 306, 307, 307, 335, 335, 366, 366, 401, 401, 604, 604, 605, 605, 613, 613, 625, 625, 788, 788, 806, 806, 870, 870, 878, 878, 897, 897, 961, 961, 1088, 1088, 1089, 1089, 1756, 1756, 1815, 1815], "q = (1/2, 0, 0)": [56, 56, 62, 62, 100, 100, 108, 108, 120, 120, 145, 145, 150, 150, 161, 161, 168, 168, 209, 209, 222, 222, 232, 232, 236, 236, 259, 259, 270, 270, 291, 291, 304, 304, 306, 306, 329, 329, 332, 332, 358, 358, 408, 408, 604, 604, 604, 604, 611, 611, 629, 629, 766, 766, 788, 788, 870, 870, 878, 878, 898, 898, 994, 994, 1087, 1087, 1090, 1090, 1745, 1745, 1808, 1808], "q = (1/2, 0, 1/2)": [58, 58, 65, 65, 73, 73, 99, 99, 146, 146, 152, 152, 153, 153, 161, 161, 179, 179, 196, 196, 227, 227, 233, 233, 234, 234, 242, 242, 277, 277, 292, 292, 304, 304, 306, 306, 325, 325, 329, 329, 358, 358, 409, 409, 604, 604, 604, 604, 611, 611, 625, 625, 779, 779, 788, 788, 869, 869, 878, 878, 899, 899, 976, 976, 1088, 1088, 1089, 1089, 1760, 1760, 1805, 1805], "q = (1/2, 1/2, 0)": [123, 123, 123, 123, 155, 155, 155, 155, 173, 173, 173, 173, 187, 187, 187, 187, 214, 214, 214, 214, 248, 248, 248, 248, 270, 270, 270, 270, 283, 283, 283, 283, 315, 315, 315, 315, 337, 337, 337, 337, 366, 366, 366, 366, 614, 614, 614, 614, 616, 616, 616, 616, 749, 749, 749, 749, 884, 884, 884, 884, 943, 943, 943, 943, 1082, 1082, 1082, 1082, 1738, 1738, 1738, 1738], "q = (0, 1/2, 0)": [126, 126, 130, 130, 147, 147, 163, 163, 167, 167, 170, 170, 181, 181, 183, 183, 213, 213, 220, 220, 246, 246, 260, 260, 267, 267, 275, 275, 277, 277, 282, 282, 304, 304, 328, 328, 328, 328, 340, 340, 359, 359, 373, 373, 613, 613, 615, 615, 615, 615, 618, 618, 747, 747, 751, 751, 884, 884, 884, 884, 937, 937, 950, 950, 1081, 1081, 1084, 1084, 1736, 1736, 1740, 1740], "q = (0, 1/2, 1/2)": [126, 126, 139, 139, 147, 147, 156, 156, 169, 169, 173, 173, 180, 180, 182, 182, 216, 216, 218, 218, 250, 250, 253, 253, 266, 266, 276, 276, 278, 278, 282, 282, 313, 313, 318, 318, 330, 330, 343, 343, 356, 356, 375, 375, 613, 613, 614, 614, 616, 616, 618, 618, 748, 748, 748, 748, 884, 884, 885, 885, 937, 937, 952, 952, 1081, 1081, 1084, 1084, 1736, 1736, 1740, 1740], "q = (1/2, 1/2, 1/2)": [130, 130, 130, 130, 156, 156, 156, 156, 163, 163, 163, 163, 192, 192, 192, 192, 216, 216, 216, 216, 245, 245, 245, 245, 270, 270, 270, 270, 284, 284, 284, 284, 315, 315, 315, 315, 337, 337, 337, 337, 366, 366, 366, 366, 614, 614, 614, 614, 616, 616, 616, 616, 748, 748, 748, 748, 884, 884, 884, 884, 944, 944, 944, 944, 1082, 1082, 1082, 1082, 1738, 1738, 1738, 1738]}, "dispersion_cm-1": {"(ζ, 0, 0)": {"ζ = 0": [0, 0, 0, 50, 92, 108, 110, 116, 130, 130, 139, 148, 152, 158, 159, 168, 171, 182, 199, 219, 224, 230, 235, 235, 237, 238, 244, 260, 261, 272, 274, 302, 304, 305, 306, 307, 313, 313, 340, 353, 357, 364, 391, 423, 603, 604, 605, 605, 609, 613, 628, 630, 751, 787, 787, 789, 867, 873, 877, 878, 893, 902, 985, 1001, 1086, 1088, 1089, 1089, 1739, 1752, 1798, 1818], "ζ = 1/4*": [33, 34, 55, 57, 93, 96, 104, 114, 123, 133, 144, 148, 149, 154, 161, 162, 177, 180, 189, 218, 221, 230, 233, 234, 235, 236, 248, 262, 269, 269, 280, 297, 303, 305, 306, 307, 316, 322, 339, 349, 353, 362, 396, 418, 603, 604, 605, 605, 609, 612, 628, 630, 755, 780, 788, 789, 868, 872, 877, 878, 895, 901, 988, 999, 1086, 1087, 1090, 1090, 1740, 1750, 1801, 1815], "ζ = 1/2": [56, 56, 62, 62, 100, 100, 108, 108, 120, 120, 145, 145, 150, 150, 161, 161, 168, 168, 209, 209, 222, 222, 232, 232, 236, 236, 259, 259, 270, 270, 291, 291, 304, 304, 306, 306, 329, 329, 332, 332, 358, 358, 408, 408, 604, 604, 604, 604, 611, 611, 629, 629, 766, 766, 788, 788, 870, 870, 878, 878, 898, 898, 994, 994, 1087, 1087, 1090, 1090, 1745, 1745, 1808, 1808]}, "(0, ζ, 0)": {"ζ = 0": [0, 0, 0, 50, 92, 108, 110, 116, 130, 130, 139, 148, 152, 159, 159, 165, 171, 182, 199, 217, 224, 235, 235, 237, 238, 244, 253, 260, 261, 272, 274, 289, 302, 304, 305, 307, 313, 324, 340, 353, 357, 372, 391, 392, 604, 605, 605, 609, 613, 613, 615, 630, 751, 783, 789, 867, 873, 877, 878, 893, 893, 902, 940, 985, 1086, 1088, 1089, 1089, 1739, 1752, 1769, 1818], "ζ = 1/4*": [68, 90, 102, 114, 125, 128, 151, 152, 156, 158, 161, 171, 174, 178, 179, 199, 200, 202, 206, 213, 223, 237, 240, 247, 253, 259, 265, 269, 274, 282, 282, 288, 297, 303, 303, 304, 334, 336, 341, 346, 350, 357, 358, 389, 610, 610, 610, 612, 614, 614, 618, 619, 729, 744, 791, 815, 875, 875, 909, 917, 917, 921, 939, 942, 1082, 1083, 1084, 1087, 1735, 1743, 1754, 1779], "ζ = 1/2": [126, 126, 130, 130, 147, 147, 163, 163, 167, 167, 170, 170, 181, 181, 183, 183, 213, 213, 220, 220, 246, 246, 260, 260, 267, 267, 275, 275, 277, 277, 282, 282, 304, 304, 328, 328, 328, 328, 340, 340, 359, 359, 373, 373, 613, 613, 615, 615, 615, 615, 618, 618, 747, 747, 751, 751, 884, 884, 884, 884, 937, 937, 950, 950, 1081, 1081, 1084, 1084, 1736, 1736, 1740, 1740]}, "(0, 0, ζ)": {"ζ = 0": [0, 0, 0, 50, 92, 108, 110, 116, 130, 130, 139, 148, 152, 158, 159, 165, 171, 183, 199, 217, 224, 230, 235, 235, 237, 244, 258, 260, 270, 272, 274, 289, 302, 304, 305, 306, 307, 324, 337, 340, 357, 372, 391, 411, 603, 604, 605, 605, 613, 613, 621, 630, 783, 787, 789, 826, 867, 873, 877, 878, 893, 902, 940, 987, 1086, 1088, 1089, 1090, 1739, 1769, 1812, 1818], "ζ = 1/4*": [17, 33, 45, 58, 95, 99, 110, 112, 127, 129, 140, 147, 153, 157, 160, 162, 169, 190, 197, 199, 230, 233, 234, 235, 236, 253, 254, 261, 272, 274, 277, 290, 302, 303, 304, 307, 307, 320, 336, 336, 360, 371, 394, 408, 603, 604, 605, 605, 613, 613, 622, 629, 788, 789, 790, 821, 868, 872, 877, 878, 894, 900, 945, 979, 1086, 1088, 1089, 1090, 1745, 1765, 1812, 1817], "ζ = 1/2": [33, 33, 65, 65, 103, 103, 111, 111, 120, 120, 144, 144, 154, 154, 155, 155, 180, 180, 197, 197, 232, 232, 236, 236, 244, 244, 260, 260, 274, 274, 289, 289, 303, 303, 306, 306, 307, 307, 335, 335, 366, 366, 401, 401, 604, 604, 605, 605, 613, 613, 625, 625, 788, 788, 806, 806, 870, 870, 878, 878, 897, 897, 961, 961, 1088, 1088, 1089, 1089, 1756, 1756, 1815, 1815]}}, "density_of_states": {"bin_width_cm-1": 100, "percent_of_modes": [3, 21, 21, 16, 0, 0, 11, 5, 5, 6, 6, 0, 0, 0, 0, 0, 0, 5, 0]}, "mean_frequency_cm-1": 512, "mean_frequency_by_element_cm-1": {"Ca": 203, "B": 785, "N": 512, "H": 855}, "debye_temperature_of_the_mean_frequency_K": 982, "widest_gap_cm-1": 644, "branch_groups": [{"branches": 44, "range_cm-1": [0, 423], "kinetic_energy_percent": {"Ca": 54, "N": 38}}, {"branches": 8, "range_cm-1": [603, 630], "kinetic_energy_percent": {"B": 70, "N": 28}}, {"branches": 12, "range_cm-1": [727, 1001], "kinetic_energy_percent": {"H": 98}}, {"branches": 4, "range_cm-1": [1081, 1090], "kinetic_energy_percent": {"N": 99}}, {"branches": 4, "range_cm-1": [1734, 1818], "kinetic_energy_percent": {"B": 71, "N": 28}}], "zero_point_energy_meV_per_atom": 95.2, "vibrational_free_energy_meV_per_atom": {"50 K": 95, "100 K": 94, "200 K": 86, "298 K": 72, "600 K": -2, "1000 K": -151}, "vibrational_entropy_J_per_K_mol_atoms": {"50 K": 0.8, "100 K": 3.8, "200 K": 10.7, "298 K": 16.6, "600 K": 29.9, "1000 K": 41.3}, "isochoric_heat_capacity_J_per_K_mol_atoms": {"50 K": 2.1, "100 K": 7.0, "200 K": 13.0, "298 K": 16.4, "600 K": 21.3, "1000 K": 23.3}, "isochoric_specific_heat_at_298_K_J_per_g_K": 0.82, "mean_on_site_force_constant_N_per_m": {"Ca": 116, "B": 595, "N": 359, "H": 44}, "rms_displacement_along_one_axis_at_298_K_Å": {"Ca": 0.093, "B": 0.088, "N": 0.101, "H": 0.157}, "rms_displacement_along_one_axis_at_0_K_Å": {"Ca": 0.05, "B": 0.059, "N": 0.063, "H": 0.143}, "rms_displacement_by_axis_at_298_K_Å": {"Ca": {"a": 0.09, "b": 0.09, "c": 0.099}, "B": {"a": 0.089, "b": 0.087, "c": 0.088}, "N": {"a": 0.101, "b": 0.107, "c": 0.096}, "H": {"a": 0.152, "b": 0.155, "c": 0.163}}}, "structure": {"cell": {"a": 9.158, "b": 3.654, "c": 9.953}, "sites": [["Ca", "4c", 0.0264, 0.25, 0.1557], ["Ca", "4c", 0.1768, 0.25, 0.5241], ["B", "4c", 0.2344, 0.25, 0.8236], ["N", "4c", 0.1525, 0.25, 0.9359], ["N", "4c", 0.321, 0.25, 0.7171], ["H", "4c", 0.4592, 0.25, 0.104]], "relaxed_in": "r²SCAN", "starting_structure": "a measured one from the Crystallography Open Database"}, "ground_state": {"method": "r²SCAN", "program": "dft", "energy_above_hull_meV_per_atom": 0, "magnetic_order": "none"}, "notes_on_the_results": {"notes": ["The optical frequencies at Γ are without the shift of the longitudinal modes, which takes none above the highest.", "The zone's boundary is listed only where a wave doubles the cell. The softest mode there has 65% of its kinetic energy on Ca and 28% on N, and moves the atoms mostly along b. N moves furthest."]}, "run_times": {"this_property": ["r²SCAN single point (24 atoms, 48 k-points): 19 s on 4 vCPUs (AMD EPYC).", "r²SCAN single point, 98 runs: from 7 s (24 atoms, 48 k-points) to 25 s (48 atoms, 24 k-points) on 16 vCPUs, summing to 26 min.", "r²SCAN DFPT permittivity and Born charges with their ground state (24 atoms, 32 k-points, further k-points of its own for the field's response): 15 s on 16 vCPUs (AMD EPYC).", "phonopy, phonon spectrum and thermal properties from given force constants (24 atoms): 5 s on 4 vCPUs (AMD EPYC).", "phonopy, phonon density of states from given force constants (24 atoms): 3 s on 4 vCPUs (AMD EPYC).", "phonopy, phonon dispersion from given force constants (24 atoms): 2 s on 4 vCPUs (AMD EPYC).", "Together these used 7.0 vCPU-hours."]}}